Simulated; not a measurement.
{"formula": "SnS2", "space_group": "P-3m1", "property": "one free layer's structure and bands, and the energy to peel it off the crystal", "method": {"name": "r²SCAN+rVV10, with HSE06 for the gap that is marked so", "program": "dft", "known_error": "In our tests its exfoliation energies lay within the wide scatter of measurements for three crystals and 35% under the one measurement for a fourth, the gaps of 11 monolayers were on average a fifth narrower than tunnelling spectra give on a substrate (which itself narrows them), and the ionisation energies of three dichalcogenides were within 0.15 eV of the usual values on a substrate, so that with the narrow gaps their affinities came out 0.4 to 0.6 eV too large, while wide-gap BN's ionisation energy was 1.5 eV too small. Those tests were all without HSE06."}, "notes": ["The layer's other figures leave out spin–orbit coupling.", "The shortest contact between the crystal's layers is S–S.", "The layer was relaxed with about 14 Å of vacuum between its images, keeping its symmetry, and wasn't tested for distortions or unstable vibrations. Its cell is converged to about 0.3% by its stress, with any steps made between relaxations in fixed cells.", "The space group and the ground state are the bulk crystal's, as are the sizes of the errors in the later notes, though their warnings about the method hold for the layer too.", "The remaining notes are on the crystal's structure and ground state.", "The gap in r²SCAN+rVV10 is typically 20 to 30% too narrow, by our tests."], "caution": "Some of these results are doubtful; see the notes after them.", "values": {"exfoliation_energy_meV_per_Å2": 15.9, "exfoliation_energy_meV_per_atom": 61, "layer_band_gap_eV": 1.95, "layer_gap_is_direct": false, "layer_least_direct_gap_eV": 2.21, "layer_valence_top_at": "a point 0.3 of the way from Γ to M", "layer_conduction_bottom_at": "M", "layer_band_gap_hse06_eV": 2.46, "layer_band_gap_with_spin_orbit_eV": 1.95, "layer_ionisation_energy_eV": 7.11, "layer_electron_affinity_eV": 5.16, "layer_magnetic_order": "none", "layer_thickness_between_outermost_nuclei_Å": 2.93, "layer_strain_when_freed_percent": -0.2, "layer_spacing_in_the_crystal_Å": 5.97, "shortest_contact_between_layers_Å": 3.7}, "structure": {"free_layer": {"layer_group_in_its_standard_setting": "p-3m1", "cell": {"a": 3.655, "b": 3.655, "gamma": 120.0}, "columns": ["element", "x", "y", "height_Å"], "atoms": [["Sn", 0.0, 0.0, 0.0], ["S", 0.3333, 0.6667, -1.466], ["S", 0.6667, 0.3333, 1.466]], "relaxed_in": "r²SCAN+rVV10"}, "bulk_crystal": {"cell": {"a": 3.661, "c": 5.965}, "sites": [["Sn", "1a", 0, 0, 0], ["S", "2d", "1/3", "2/3", 0.2455]], "relaxed_in": "r²SCAN+rVV10", "starting_structure": "a calculated one from the Materials Project"}}, "ground_state": {"method": "r²SCAN+rVV10", "program": "dft", "energy_above_hull_meV_per_atom": 0, "magnetic_order": "none"}, "notes_on_the_results": {"notes": ["Where the edges lie is less sure than the gap, since other valleys may come close.", "In HSE06, by the DFT code, at the same positions and without spin–orbit coupling, the layer's gap is 2.46 eV, indirect by 0.28 eV. The crystal's gap in HSE06 is 2.32 eV.", "In the DFT code's r²SCAN+rVV10, the layer's gap is 1.95 eV with spin–orbit coupling and 1.95 eV without."]}, "run_times": {"this_property": ["r²SCAN+rVV10 single point, 7 runs (3 atoms): from 2 s (245 k-points) to 11 s (49 k-points, cell with vacuum) on 4 vCPUs, summing to 37 s.", "r²SCAN+rVV10 relaxation in a fixed cell, 3 runs (3 atoms, 49 k-points, cell with vacuum): from 8 s (2 steps) to 17 s (3 steps) on 4 vCPUs, summing to 39 s.", "r²SCAN+rVV10 single point with band energies, 4 runs (3 atoms, 49 k-points, cell with vacuum): from 4 s (bands at 21 k-points) to 5 s (bands at 40 k-points) on 4 vCPUs, summing to 18 s.", "HSE06 single point with band energies, 2 runs (3 atoms): 17 s (98 k-points, bands at 2 k-points, cell with vacuum) and 23 s (196 k-points, bands at 3 k-points) on 16 vCPUs (AMD EPYC).", "r²SCAN+rVV10+SOC single point with band energies (3 atoms, 36 k-points, bands at 10 k-points, cell with vacuum): 17 s on 4 vCPUs (Intel Xeon).", "Together these used 18 vCPU-minutes."]}}